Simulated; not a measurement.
{"formula": "Ta6RuRh5", "space_group": "Immm", "property": "Bader charges", "method": {"name": "r²SCAN, with Bader's analysis of the density", "program": "our DFT code", "known_error": "In our tests on over 100 crystals, our DFT code's and VASP's mean charges of an element differed by 0.01 e in the median, and by about 0.3 e at most, in perchlorates, where our DFT code's match a calculation with all the electrons."}, "notes": ["Sites are numbered by element in the order of the structure's list, and are given only where an element's atoms differ by 0.05 e or more.", "A Bader charge is not an oxidation state: in a salt it's usually smaller, and in an alloy it also counts how the atoms share the space.", "Our own script averages the atoms' charges, and gives any maximum of the density on a bond between two like atoms of a non-metal or metalloid to those atoms.", "Electrons between the atoms, as in an electride, count as an atom's unless the density has a maximum there.", "The values leave out spin–orbit coupling."], "structure": {"cell": {"a": 4.076, "b": 7.546, "c": 12.203}, "sites": [["Ta", "4g", 0, 0.2451, 0], ["Ta", "8l", 0, 0.2528, 0.334], ["Ru", "2b", 0, 0.5, 0.5], ["Rh", "2c", 0.5, 0.5, 0], ["Rh", "4i", 0, 0, 0.1712], ["Rh", "4j", 0.5, 0, 0.3353]], "relaxed_in": "r²SCAN", "starting_structure": "a calculated one from the Alexandria database"}, "values": {"mean_charges_e": {"Ta": 1.1, "Ru": -1.06, "Rh": -1.1}, "charges_of_unlike_sites_e": {"Rh1": -1.05, "Rh2": -1.14, "Rh3": -1.1}, "mean_basin_volumes_Å3": {"Ta": 13.8, "Ru": 17.6, "Rh": 17.5}}, "ground_state": {"method": "r²SCAN", "program": "our DFT code", "energy_above_hull_meV_per_atom": 46, "magnetic_order": "none"}, "run_times": {"this_property": ["Our DFT code, r²SCAN single point with Bader charges (12 atoms, 540 k-points): 17 s on 16 vCPUs (AMD EPYC)."]}}